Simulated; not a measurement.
{"formula": "Ba4IrIn", "space_group": "C2/c", "property": "Mössbauer parameters", "of": {"nucleus": "193Ir"}, "method": {"name": "r²SCAN", "program": "dft", "known_error": "These runs use the DFT code's usual PAW data, as the ground state did."}, "notes": ["The hyperfine field rests on the calculated magnetic order, leaves out its orbital and dipolar parts, which can be as large, and isn't given as a value. It has hardly been tested at this nucleus, and may be several times off.", "Spin–orbit coupling is left out, which can move the gradients at and beside Ir and In. In our tests it moved some heavy elements' by next to nothing, and Bi's in Bi₂Se₃ by over half.", "The gradients are those of the magnetic state, whose order, uneven filling of the orbitals or slight distortion can give a site a gradient or an asymmetry that the structure's symmetry forbids."], "caution": "The crystal's structure or ground state is in some doubt; see the notes after the results.", "values": {"sites": {"Ir": {"isomer_shift_mm_per_s": 2.05, "quadrupole_splitting_mm_per_s": -3.51, "Vzz_1e21_V_per_m2": -21.9, "asymmetry": 0.5, "Vzz_axis": "along c (towards a neighbouring Ir)", "contact_hyperfine_field_T": null}}}, "structure": {"cell": {"a": 9.926, "b": 14.903, "c": 6.835, "beta": 109.54}, "sites": [["Ba", "8f", 0.1093, 0.1604, 0.0521], ["Ba", "8f", 0.2117, 0.4261, 0.3688], ["Ir", "4e", 0, 0.9997, 0.25], ["In", "4e", 0, 0.6316, 0.25]], "relaxed_in": "r²SCAN", "starting_structure": "a calculated one from the Alexandria database"}, "ground_state": {"method": "r²SCAN", "program": "dft", "energy_above_hull_meV_per_atom": 42, "magnetic_order": "ferromagnetic", "kind_of_order_is_decided_in_this_method": false}, "notes_on_the_results": {"notes": ["The parameters are for atoms at rest. Velocities are for the γ ray of 73 keV. The splitting has the sign of eQVzz, for the ground level's tabulated quadrupole moment Q of +751 mb (Stone, IAEA, INDC(NDS)-0833, 2021).", "At Ir the calculation gives a contact hyperfine field of −6.1 T, counted as positive along the crystal's net spin moment.", "The isomer shift is against Ir metal, from the density at the nucleus by a straight line that is fitted to the measured shifts of 7 sites. So few sites make the known error itself unsure, and five of them are complex ions, which we calculated in salts of our own choice.", "The remaining notes are on the crystal's structure and ground state.", "The magnetic order is undecided, since no order with opposed spins was tried. DFT often gives a metal weak moments that the real one lacks, so this one's may not be real."]}, "run_times": {"this_property": ["r²SCAN single point with electric field gradients (12 atoms, 441 k-points, spin-polarised): 2.0 min on 16 vCPUs (Intel Xeon).", "r²SCAN single point with electric field gradients on a coarser k-mesh as a check (12 atoms, 200 k-points, spin-polarised): 1.7 min on 16 vCPUs (Intel Xeon).", "Together these used 58 vCPU-minutes."]}}